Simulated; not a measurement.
{"formula": "Ca4GeN4", "space_group": "P-1", "property": "band gap", "method": {"name": "HSE06, without phonons or spin–orbit coupling, but for the values that name the coupling", "program": "dft", "known_error": "In our tests on 150 semiconductors to which it gave 1 to 4 eV, HSE06 missed the measured gap by 0.3 eV on average, and was up to about 1 eV too narrow in ionic ones."}, "notes": ["Coordinates of k are in the reciprocal axes of the conventional cell."], "caution": "The crystal's structure or ground state is in some doubt; see the notes after the results.", "values": {"band_gap_eV": 2.58, "gap_type": "direct", "valence_top_at": "Γ", "conduction_bottom_at": "Γ", "least_direct_gap_eV": 2.58, "band_gap_with_spin_orbit_eV": 2.58}, "structure": {"cell": {"a": 5.884, "b": 6.026, "c": 8.759, "alpha": 71.83, "beta": 80.01, "gamma": 68.28}, "sites": [["Ca", "2i", 0.2183, 0.4362, 0.3299], ["Ca", "2i", 0.2328, 0.9558, 0.1095], ["Ca", "2i", 0.2676, 0.7813, 0.5197], ["Ca", "2i", 0.2719, 0.5088, 0.9317], ["Ge", "2i", 0.279, 0.1535, 0.7478], ["N", "2i", 0.0233, 0.2923, 0.8944], ["N", "2i", 0.1008, 0.1718, 0.5815], ["N", "2i", 0.4721, 0.3666, 0.6937], ["N", "2i", 0.4867, 0.8296, 0.855]], "relaxed_in": "r²SCAN", "starting_structure": "a calculated one from the Open Quantum Materials Database"}, "ground_state": {"method": "r²SCAN", "program": "dft", "energy_above_hull_meV_per_atom": 16, "band_gap_eV": 1.95, "magnetic_order": "none"}, "notes_on_the_results": {"notes": ["The valence bands are as high at the zone-boundary point k = (0.5, 0.5, 0), to within 0.01 eV.", "Spin–orbit coupling doesn't change the gap in r²SCAN on this structure, and so is taken not to change HSE06's.", "The remaining notes are on the crystal's structure and ground state.", "The crystal lies 16 meV per atom above another structure of this formula, one from the Materials Project in space group P2_1/c."]}, "run_times": {"this_property": ["HSE06 single point (18 atoms, 32 k-points): 21 s on 16 vCPUs (AMD EPYC).", "r²SCAN+SOC single point with band energies (18 atoms, 32 k-points, with a search for the band edges over many further k-points): 26 s on 16 vCPUs (AMD EPYC).", "Together these used 13 vCPU-minutes.", "Of these, the runs added for a study of the band edges with spin–orbit coupling (methods run: r²SCAN+SOC) used 6.9 vCPU-minutes.", "A calculation may also rest on runs that weren't added for it."]}}